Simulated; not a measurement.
{"formula": "Cs2Ag2SrBr6", "space_group": "C2/m", "property": "band gap", "method": {"name": "HSE06, without phonons or spin–orbit coupling, but for the values that name the coupling", "program": "dft", "known_error": "In our tests on 80 compounds of Cu or Ag, HSE06 missed the measured gap by 0.35 eV on average, and was usually too narrow."}, "notes": ["Coordinates of k are in the reciprocal axes of the conventional cell."], "values": {"band_gap_eV": 3.81, "gap_type": "indirect", "valence_top_at": "zone-boundary point k = (0, 0, 0.5)", "conduction_bottom_at": "Γ", "least_direct_gap_eV": 3.97, "least_direct_gap_at": "Γ", "band_gap_with_spin_orbit_eV": 3.79}, "structure": {"cell": {"a": 14.897, "b": 7.906, "c": 7.883, "beta": 119.3}, "sites": [["Cs", "4i", 0.243, 0, 0.7044], ["Ag", "4i", 0.4258, 0, 0.302], ["Sr", "2a", 0, 0, 0], ["Br", "4i", 0.2294, 0, 0.1523], ["Br", "8j", 0.0513, 0.2559, 0.315]], "relaxed_in": "r²SCAN+rVV10", "starting_structure": "a calculated one from the Alexandria database"}, "ground_state": {"method": "r²SCAN+rVV10", "program": "dft", "energy_above_hull_meV_per_atom": 65, "band_gap_eV": 3.04, "magnetic_order": "none"}, "notes_on_the_results": {"notes": ["The gap with spin–orbit coupling is HSE06's, less the 0.02 eV that the coupling takes from the gap in r²SCAN on this structure."]}, "run_times": {"this_property": ["HSE06 single point with band energies (11 atoms, 16 k-points, bands at 3 k-points): 17 s on 16 vCPUs (Intel Xeon).", "r²SCAN single point, 2 runs (11 atoms): 11 s (24 k-points) and 37 s (120 k-points) on 4 vCPUs (Intel Xeon).", "r²SCAN single point with band energies (11 atoms, 24 k-points, bands at 66 k-points): 9 s on 16 vCPUs (Intel Xeon).", "r²SCAN single point with band energies (11 atoms, 24 k-points, bands at 21 k-points): 19 s on 4 vCPUs (Intel Xeon).", "r²SCAN+SOC single point with band energies (11 atoms, 24 k-points, with a search for the band edges over many further k-points): 10 s on 16 vCPUs (AMD EPYC).", "Together these used 14 vCPU-minutes.", "Of these, the runs added for a study of the band edges with spin–orbit coupling (methods run: r²SCAN, r²SCAN+SOC) used 9.5 vCPU-minutes.", "A calculation may also rest on runs that weren't added for it."]}}